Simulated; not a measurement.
{"step": "Ru(CH3CH(CH2)CH3)Cl3* → Ru(CH3C(CH2)CH3)Cl3* + H*", "abbreviations": {"CH3CH(CH2)CH3": "isobutyl, C4H9"}, "face": "RuAl(110)", "about": "Part of a network of reactions for the thermal atomic layer deposition of RuAl on itself. The slab was cut from the crystal at rev-vdW-DF2's lattice (a = 2.993 Å), and is 6.3 Å thick, with its lowest 50% of atoms held and Al and Ru outermost. In rev-vdW-DF2 its surface energy is 42% above that of the lowest face that was tried, (100), at chemical potentials midway between those of the film's equilibria with its two neighbouring solids. In rev-vdW-DF2's tests of this slab with Cl, CO and an adatom, a finer k-mesh than the energies' moved an energy of adsorption by up to 0.007 eV (0.4%), a wider cell (where the site was the same) by 0.01 eV (0.6%), and more held layers by 0.05 eV (2.7%), where the percentages are of those energies' mean size. The clean slab has no moment in rev-vdW-DF2, but r²SCAN+rVV10 has a magnetic state that is 1 meV an atom lower, which isn't used.", "method": "Plane-wave PAW DFT in our DFT code. rev-vdW-DF2 made the structures and vibrations, from starts that learned potentials proposed, and r²SCAN+rVV10, optB88-vdW and RPBE are single points on those structures. optB88-vdW is close kin to rev-vdW-DF2, so their agreement shows little, and RPBE has no dispersion, so it binds large fragments too weakly. A star marks what is adsorbed. Each fragment is alone in its cell on a clean face, where a film that grows is crowded and rough. Energies are electronic, with no zero-point energy unless they say so. The slab is Al32Ru32, with its lowest 32 atoms held, in a cell of 1.01 nm² by 25 Å, with a dipole correction. Its k-mesh is 2×2 shifted for structures and 3×3 for energies, which are extrapolated from a Gaussian smearing of 0.2 eV. Each energy had a search for lower electronic states. rev-vdW-DF2's also tested for a magnet, and the other methods have spin only where it found one. Wavenumbers are with the slab held still, so by the reduced mass the stretch of a bond to one of its atoms is too low, by up to about half where that atom is much the lighter. Reactants and products are each at their lowest found, and apart, from runs that aren't among those timed here. Atoms count as bonded within 1.22 times the sum of their covalent radii plus 0.1 Å, and hollows of different stacking aren't told apart.", "search": "The learned potential PET-MAD began 18 scans and 40 guesses with the bonds half made, and refined the lowest, which it also tried at 24 other places. Another learned potential climbed from 32 copies of the lowest tops. DFT tried 3 of the lowest paths, and a lower one may exist. Moves between sites and conformers are taken to be faster than the step. One calculator jumped between all these structures, which is the likely cause of any warning on its trajectory's energy.", "known_errors": ["Against 15 barriers of small molecules on Ru, Rh, Ir and NiAl, derived from measurements (three are those of functionals that match molecular beams, one of them RPBE), the mean absolute error was 0.41 eV (46% of the mean size) in rev-vdW-DF2, 0.50 (55%) in r²SCAN+rVV10, 0.35 (39%) in optB88-vdW and 0.16 (18%) in RPBE. On average rev-vdW-DF2 put the 7 from the gas 0.56 eV (77%) too low, the 5 splittings on the surface 0.29 eV (31%) too low and the 3 recombinations 0.28 eV (22%) too high. In rev-vdW-DF2, 29 differences between them of over 0.2 eV (0.87 on average) were 58% off, and 86% had the right sign. So rev-vdW-DF2 missed our pass mark (0.2 eV and 25%, with differences under 50% off and 85% right in sign). RPBE met it. Trends between faces are barely tested. No measured case had a halogen, a precursor or a large ligand, or was on Mo or a silicide.", "In all 26 whole reactions that were checked against tabulated enthalpies (of metal halides, carbonyls and RuO₄), all four methods put the way from the gaseous precursor to the film too far uphill, by a mean 1.6 to 1.9 eV a molecule (47% to 57% of the mean size). Their spread doesn't show this error, and how it's shared among the steps is unknown.", "A random 162 steps were searched again on PET-MAD alone, about three times as hard and from another seed. In rev-vdW-DF2 its top was over 0.1 eV lower (about 14% of a typical barrier) in 24, and that much higher in 11. Only 10 of the lower ones were converged saddles that lead to the products, and those were at most 0.5 eV lower.", "As a test of the program alone, VASP made r²SCAN+rVV10 single points on the same structures for 1099 steps of smaller fragments without spin. Its barriers differed from our DFT code's by a mean 0.004 eV (0.6% of their mean size), and by at most 0.03."], "outcome": "The top is a saddle that was converged on DFT's forces, with a negative curvature along its mode. DFT relaxations from its two sides gave the structures before and after it. Those could stop at 0.05 eV/Å, so either may be a shelf and no true minimum.", "top_above_the_reactants_eV": {"rev-vdW-DF2": 0.62, "r²SCAN+rVV10": 0.57, "optB88-vdW": 0.69, "RPBE": 0.86, "range": "0.29 eV, 42% of their mean size (0.12 eV without RPBE)"}, "reaction_energy_eV": {"rev-vdW-DF2": -0.17, "r²SCAN+rVV10": -0.28, "optB88-vdW": -0.1, "RPBE": 0.12, "range": "0.40 eV, 239% of their mean size (0.18 eV without RPBE)", "signs": "differ, but only by RPBE's"}, "rates": {"about": "By transition-state theory, at kT/h over the highest in free energy of the top and the two sides, with no tunnelling, diffusion or count of equivalent paths. Where two fragments meet, a constant is per site, and is to be multiplied by both coverages. The adsorbate's atoms vibrate harmonically on a rigid slab, with imaginary modes and those under 50 cm⁻¹ raised to that, which understates the entropy of what is loosely bound.", "°C": [200, 300, 400], "forward": {"rev-vdW-DF2_zero_point_change_to_the_top_eV": -0.12, "rev-vdW-DF2_prefactor_over_the_top_at_300_°C_per_s": "3.9e+12", "log10_rate_constant_per_s": {"rev-vdW-DF2": [7.2, 8.2, 8.9], "r²SCAN+rVV10": [7.8, 8.7, 9.3], "optB88-vdW": [6.4, 7.6, 8.4], "RPBE": [4.6, 6.1, 7.1], "range": [3.2, 2.6, 2.2], "range_without_RPBE": [1.4, 1.1, 0.9]}}, "backward": {"rev-vdW-DF2_zero_point_change_to_the_top_eV": 0.0, "rev-vdW-DF2_prefactor_over_the_top_at_300_°C_per_s": "1.1e+13", "log10_rate_constant_per_s": {"rev-vdW-DF2": [4.5, 6.0, 7.1], "r²SCAN+rVV10": [4.0, 5.6, 6.7], "optB88-vdW": [4.5, 6.1, 7.1], "RPBE": [5.0, 6.5, 7.5], "range": [1.0, 0.9, 0.8], "range_without_RPBE": [0.5, 0.5, 0.4]}}}, "in_rev-vdW-DF2": {"apart": {"Ru(CH3CH(CH2)CH3)Cl3*": "Ru to 1 Al and 2 Ru; C to 1 Ru; H to 1 Ru; Cl to 1 Ru (×3)", "Ru(CH3C(CH2)CH3)Cl3*": "Ru to 1 Al and 2 Ru; C to 1 Ru (×2); Cl to 1 Ru (×3)", "H*": "H to 2 Ru"}, "along_the_path": {"before": {"eV_against_the_top_on_the_structures_mesh": -0.11, "parting_C5–H6_Å": 1.22, "bonded": "Ru to 1 Al and 2 Ru; C to 1 Ru (×2); H to 1 Ru; Cl to 1 Ru (×3)"}, "top": {"eV_against_the_top_on_the_structures_mesh": 0.0, "parting_C5–H6_Å": 1.6, "bonded": "Ru to 1 Al and 2 Ru; C to 1 Ru (×2); H to 1 Ru; Cl to 1 Ru (×3)"}, "after": {"eV_against_the_top_on_the_structures_mesh": -0.59, "parting_C5–H6_Å": 2.65, "bonded": "Ru to 1 Al and 2 Ru; C to 1 Ru (×2); H to 1 Al and 2 Ru; Cl to 1 Ru (×3)"}}, "at_the_top": {"bonds_to_the_slab_Å": {"Ru1–Al(s)": [2.32], "Ru1–Ru(s)": [3.0, 3.05], "C2–Ru(s)": [2.29], "C5–Ru(s)": [2.32], "H6–Ru(s)": [1.66], "Cl15–Ru(s)": [2.37], "Cl16–Ru(s)": [2.42], "Cl17–Ru(s)": [2.37]}, "own_bonds_Å": {"Ru1–C2": 2.26, "Ru1–H4": 1.88, "C2–H4": 1.16, "C2–C5": 1.46, "C5–C7": 1.52, "C5–C11": 1.52, "Ru1–Cl15": 2.36, "Ru1–Cl16": 2.4, "Ru1–Cl17": 2.39}, "bader_charge_e": -1.56, "bader_charges_e": {"Ru1": 0.17, "C2": -0.26, "C5": -0.04, "C7": 0.02, "C11": 0.01, "Cl15": -0.45, "Cl16": -0.48, "Cl17": -0.46}, "work_function_eV": {"clean": 4.91, "with_it": 4.49}, "d_band_centre_of_the_bonded_atoms_when_clean_eV": -0.83, "largest_move_of_a_slab_atom_Å": 0.38, "wavenumbers_cm-1": "568i 53 60 71 107 140 150 164 168 188 214 219 224 232 243 251 256 278 294 310 332 403 463 494 560 690 800 906 972 988 1034 1049 1162 1249 1272 1331 1346 1364 1378 1418 1437 1442 1826 2273 2726 2922 2926 2978 2985 3001 3038", "structure_Å": "Ru1 0.00 0.00 2.01; C2 0.08 -2.22 2.40; H3 -0.97 -2.54 2.51; H4 0.31 -1.41 3.20; C5 1.04 -3.29 2.57; H6 2.04 -3.47 1.33; C7 2.26 -3.03 3.44; H8 3.02 -3.83 3.33; H9 1.94 -3.02 4.50; H10 2.73 -2.06 3.21; C11 0.45 -4.67 2.83; H12 0.11 -4.72 3.88; H13 1.18 -5.48 2.69; H14 -0.45 -4.87 2.20; Cl15 -2.29 -0.25 2.49; Cl16 2.33 0.40 2.44; Cl17 -0.36 2.30 2.52; Al(s) 0.21 -0.18 -0.30; Ru(s) -2.39 -0.19 0.12; Ru(s) -0.59 2.29 0.16; Ru(s) 0.99 -2.64 0.34; Ru(s) 2.78 -0.09 0.12"}}, "run_times": ["a search for a fragment's poses with the learned potential PET-MAD (81 atoms): 617 s on 16 vCPUs (AMD EPYC).", "a search for a step's saddles with the learned potential PET-MAD (81 atoms): 817 s on 16 vCPUs (AMD EPYC).", "rev-vdW-DF2 search for a saddle and its ends in our DFT code, with the learned potential PET-MAD choosing the steps, 2 runs (81 atoms): 137 to 1,216 s each on 16 vCPUs (AMD EPYC, Intel Xeon).", "rev-vdW-DF2 relaxation of a slab in our DFT code (64 atoms): 22 s on 16 vCPUs (AMD EPYC).", "rev-vdW-DF2 single point on a slab in our DFT code, with a search for lower electronic states, 3 runs (64 to 81 atoms): 15 to 615 s each on 16 vCPUs (AMD EPYC, Intel Xeon).", "r²SCAN+rVV10 single point on a slab in our DFT code, with a search for lower electronic states, 2 runs (64 to 81 atoms): 119 to 202 s each on 16 vCPUs (AMD EPYC, Intel Xeon).", "optB88-vdW single point on a slab in our DFT code, with a search for lower electronic states, 2 runs (64 to 81 atoms): 29 s each on 16 vCPUs (AMD EPYC).", "RPBE single point on a slab in our DFT code, with a search for lower electronic states, 2 runs (64 to 81 atoms): 24 to 48 s each on 16 vCPUs (AMD EPYC).", "searches for saddles and their ends with a learned potential, and not DFT (81 atoms): 29 s on one shared H100.", "rev-vdW-DF2 force constants of an adsorbate by finite differences in our DFT code, 3 runs (81 atoms): 424 to 675 s each on 16 vCPUs (AMD EPYC, Intel Xeon)."]}